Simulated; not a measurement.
{"formula": "Re3Se4Cl", "space_group": "P-1", "property": "one free layer's structure and bands, and the energy to peel it off the crystal", "method": {"name": "r²SCAN+rVV10, with HSE06 for the gap that is marked so", "program": "dft", "known_error": "In our tests its exfoliation energies lay within the wide scatter of measurements for three crystals and 35% under the one measurement for a fourth, the gaps of 11 monolayers were on average a fifth narrower than tunnelling spectra give on a substrate (which itself narrows them), and the ionisation energies of three dichalcogenides were within 0.15 eV of the usual values on a substrate, so that with the narrow gaps their affinities came out 0.4 to 0.6 eV too large, while wide-gap BN's ionisation energy was 1.5 eV too small. Those tests were all without HSE06."}, "notes": ["Here k is in the reciprocal vectors of the layer's cell.", "The layer's other figures leave out spin–orbit coupling.", "The shortest contact between the crystal's layers is Se–Cl.", "The layer was relaxed with about 14 Å of vacuum between its images, keeping its symmetry, and wasn't tested for distortions or unstable vibrations. Its cell is converged to about 0.3% by its stress, with any steps made between relaxations in fixed cells.", "The space group and the ground state are the bulk crystal's, as are the sizes of the errors in the later notes, though their warnings about the method hold for the layer too.", "The remaining notes are on the crystal's structure and ground state.", "The gap in r²SCAN+rVV10 is typically 20 to 30% too narrow, by our tests."], "caution": "Some of these results are doubtful; see the notes after them.", "values": {"exfoliation_energy_meV_per_Å2": 22.4, "exfoliation_energy_meV_per_atom": 61, "layer_band_gap_eV": 1.45, "layer_gap_is_direct": false, "layer_least_direct_gap_eV": 1.6, "layer_valence_top_at": "a point near k = (0.17, 0.08)", "layer_conduction_bottom_at": "k = (0, 0.5)", "layer_band_gap_hse06_eV": 1.91, "layer_band_gap_with_spin_orbit_eV": 1.4, "layer_ionisation_energy_eV": 6.68, "layer_electron_affinity_eV": 5.23, "layer_magnetic_order": "none", "layer_thickness_between_outermost_nuclei_Å": 7.9, "layer_strain_when_freed_percent": {"least": -0.3, "greatest": 0.0}, "layer_spacing_in_the_crystal_Å": 8.11, "shortest_contact_between_layers_Å": 3.23}, "structure": {"free_layer": {"layer_group_in_its_standard_setting": "p-1", "cell": {"a": 6.608, "b": 6.638, "gamma": 93.92}, "columns": ["element", "x", "y", "height_Å"], "atoms": [["Re", 0.9367, 0.0697, -1.764], ["Re", 0.256, 0.9438, -0.559], ["Re", 0.9093, 0.7362, -0.299], ["Re", 0.0907, 0.2637, 0.299], ["Re", 0.744, 0.0562, 0.559], ["Re", 0.0633, 0.9303, 1.764], ["Se", 0.095, 0.7548, -2.507], ["Se", 0.2749, 0.2641, -1.907], ["Se", 0.6066, 0.8519, -1.558], ["Se", 0.7618, 0.3698, -0.862], ["Se", 0.2382, 0.6302, 0.862], ["Se", 0.3934, 0.1481, 1.558], ["Se", 0.7251, 0.7359, 1.907], ["Se", 0.905, 0.2452, 2.507], ["Cl", 0.8558, 0.1588, -3.952], ["Cl", 0.1442, 0.8412, 3.952]], "relaxed_in": "r²SCAN+rVV10"}, "bulk_crystal": {"cell": {"a": 6.611, "b": 6.654, "c": 8.84, "alpha": 76.84, "beta": 70.09, "gamma": 86.27}, "sites": [["Re", "2i", 0.1071, 0.2464, 0.4635], ["Re", "2i", 0.1588, 0.6277, 0.2831], ["Re", "2i", 0.2249, 0.538, 0.5695], ["Se", "2i", 0.0423, 0.3377, 0.1904], ["Se", "2i", 0.1699, 0.1732, 0.7367], ["Se", "2i", 0.2851, 0.8993, 0.393], ["Se", "2i", 0.4764, 0.4066, 0.3109], ["Cl", "2i", 0.3586, 0.7896, 0.0114]], "relaxed_in": "r²SCAN+rVV10", "starting_structure": "a calculated one from the Materials Project"}}, "ground_state": {"method": "r²SCAN+rVV10", "program": "dft", "energy_above_hull_meV_per_atom": 0, "magnetic_order": "none"}, "notes_on_the_results": {"notes": ["Where the edges lie is less sure than the gap, since other valleys may come close.", "In HSE06, by the DFT code, at the same positions and without spin–orbit coupling, the layer's gap is 1.91 eV, indirect by 0.20 eV. The crystal's gap in HSE06 is 1.71 eV.", "In the DFT code's r²SCAN+rVV10, the layer's gap is 1.40 eV with spin–orbit coupling and 1.45 eV without."]}, "run_times": {"this_property": ["r²SCAN+rVV10 single point, 12 runs (16 atoms): from 10 s (16 k-points, cell with vacuum) to 13 s (4×4×4 k-mesh) on 16 vCPUs (AMD EPYC), summing to 2.3 min.", "r²SCAN+rVV10 single point (16 atoms, 9 k-points, cell with vacuum): 27 s on 4 vCPUs (Intel Xeon).", "r²SCAN+rVV10 relaxation in a fixed cell, 5 runs (16 atoms, 16 k-points, cell with vacuum): from 15 s (5 steps) to 24 s (6 steps) on 16 vCPUs (AMD EPYC), summing to 96 s.", "r²SCAN+rVV10 single point with band energies, 4 runs (16 atoms, cell with vacuum): from 18 s (12 k-points, bands at 31 k-points) to 33 s (12 k-points, bands at 56 k-points) on 16 vCPUs (AMD EPYC), summing to 97 s.", "HSE06 single point with band energies, 2 runs (16 atoms, bands at 5 k-points): 46 s (9 k-points, cell with vacuum) and 47 s (48 k-points) on 32 vCPUs (AMD EPYC).", "r²SCAN+rVV10+SOC single point with band energies (16 atoms, 9 k-points, bands at 14 k-points, cell with vacuum): 47 s on 16 vCPUs (AMD EPYC).", "Together these used 2.5 vCPU-hours."]}}